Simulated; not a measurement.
{"material": "amorphous Si₈₃Zn₁₇ oxide", "family": "silicate glasses and oxynitrides", "design": {"base": "Si", "second": "Zn", "second_percent": 17, "third": null, "third_percent": 0, "fourth": null, "fourth_percent": 0, "nitrogen": 0}, "nominal_atomic_percent": {"O": 64.66, "Si": 29.33, "Zn": 6.01}, "method": "One cell of this glass, which learned potentials quenched from the melt and DFT then relaxed. One cell's values scatter about the glass's. Springs kept the hot anions from pairing. So fast a quench leaves more disorder than a real glass has, and the composition may really crystallise or unmix. VASP then calculated the cells in r²SCAN+rVV10 at one k-point, without spin. A learned potential proposes how the ions follow a strain or a field, and directions in which it slides are pinned. That can leave one cell's modulus a fifth too high. The moduli are Voigt's averages, an upper bound. Neighbours are counted within 1.32 times the cation's usual distance to its three nearest anions, and their means are over the cations. The mean bond length averages each kind of bond's median. The formation energy is from the elements' crystals and molecules, with no correction. The electrons' responses are plain r²SCAN's. The spectrum is of independent electrons on a finer mesh, with the empty bands raised by HSE06's shift. Tauc's line is fitted where α is 30,000 to 200,000 per cm, and no gap is given where it ends well below the cells' lowest transitions. The index is at 633 nm, from ε∞ in a finite field, with that spectrum's dispersion.", "check_against_measurements": {"summary": "Against measurements on dense films and bulk glasses of oxides and oxynitrides, this method's mean error, and its root-mean-square error in a change, were: density 1% low and 5% (45 cases); Young's modulus 18% low and 21% (29 cases); index 1% high and 3% (34 cases); dielectric constant κ 3% low and 37% (76 cases); Tauc gap 13% low and 23% (31 cases, and 1 with no value). Over amorphous materials of all sorts, they were 1% high and 2% for 50 bond lengths, and 1% high and 13% for 53 coordination numbers. No formation energy or thermal conductivity was compared.", "properties": {"density": {"bar": "met", "least_change_taken_as_resolved": "12%"}, "Young's modulus": {"bar": "missed, with an error in a change of 21% (23% among films), against a bar of 11% and 64% for predicting no change", "least_change_taken_as_resolved": "26%"}, "refractive index": {"bar": "missed, with an error in a change of 4.1% among films, against a bar of 3.5% and 19% for predicting no change", "least_change_taken_as_resolved": "7%"}, "dielectric constant κ": {"bar": "missed, with an error in a change of 37% (45% among films), against a bar of 15% and 90% for predicting no change", "least_change_taken_as_resolved": "57%"}, "Tauc gap": {"bar": "missed, with an error in a change of 23%, against a bar of 9% and 39% for predicting no change", "least_change_taken_as_resolved": "26%"}, "mean bond length": {"bar": "missed, with an error in a change of 2.7% among films, against a bar of 2% and 22% for predicting no change", "least_change_taken_as_resolved": "4%"}, "mean coordination number": {"bar": "missed, with an error in a change of 13% (15% among films), against a bar of 10% and 69% for predicting no change", "least_change_taken_as_resolved": "17%"}}}, "atoms_in_the_cell": {"O": 64, "Si": 29, "Zn": 6}, "density_g_per_cm3": 2.77, "youngs_modulus_gpa": 74.766, "mean_coordination": 4.057, "mean_bond_length_angstrom": 1.683, "formation_energy_ev_per_atom": -2.787, "static_dielectric_constant": 6.264, "refractive_index": 1.55, "tauc_gap_ev": 5.61, "bulk_modulus_gpa": 54.051, "shear_modulus_gpa": 29.448, "electronic_dielectric_constant": 2.374, "hse06_gap_between_levels_at_gamma_ev": 5.574, "failures": [], "structure_from_the_learned_potential": {"cubic_cell_side_angstrom": 11.04, "positions_angstrom": {"O": [[1.054, 10.267, 7.764], [4.431, 10.272, 10.417], [7.054, 5.936, 10.58], [5.284, 7.409, 9.16], [5.138, 1.169, 4.004], [10.905, 5.923, 9.831], [9.23, 6.526, 7.158], [8.879, 9.262, 4.245], [0.701, 6.184, 5.654], [4.39, 10.824, 1.845], [4.329, 6.283, 6.781], [7.729, 0.456, 3.987], [0.524, 2.252, 0.869], [2.84, 1.29, 6.065], [2.687, 1.142, 8.549], [4.671, 9.608, 3.963], [0.119, 7.945, 8.281], [7.835, 2.016, 8.095], [6.6, 9.368, 0.37], [4.138, 7.702, 1.367], [2.653, 3.348, 4.508], [9.114, 1.915, 10.51], [9.336, 2.653, 6.043], [0.29, 1.624, 7.36], [2.528, 3.627, 10.881], [9.276, 5.19, 5.267], [2.91, 5.341, 2.491], [4.693, 4.747, 9.779], [2.053, 8.299, 6.5], [7.301, 6.688, 4.878], [2.649, 0.587, 3.684], [7.476, 5.167, 2.793], [10.966, 4.61, 7.442], [0.286, 8.434, 4.53], [6.965, 2.668, 2.913], [9.41, 7.063, 3.117], [2.961, 2.773, 2.164], [0.351, 0.772, 9.793], [4.917, 0.25, 7.216], [6.879, 6.747, 7.302], [0.533, 1.761, 4.79], [2.832, 1.129, 0.211], [2.841, 6.185, 11.033], [7.035, 7.678, 2.35], [7.442, 4.423, 6.84], [6.973, 3.417, 10.032], [7.246, 10.218, 6.217], [2.605, 8.555, 9.099], [5.178, 8.701, 6.788], [6.795, 2.261, 5.625], [2.759, 7.331, 4.283], [4.959, 4.177, 3.536], [1.493, 7.434, 1.846], [2.118, 9.803, 0.917], [0.068, 3.383, 9.646], [9.706, 0.125, 5.798], [6.501, 9.863, 8.732], [5.684, 4.244, 1.098], [6.708, 0.823, 10.29], [8.973, 7.737, 9.992], [0.236, 8.438, 10.822], [10.711, 9.251, 2.182], [2.152, 4.962, 8.794], [4.494, 2.819, 7.525]], "Si": [[7.828, 6.659, 3.331], [6.117, 4.632, 10.628], [5.34, 7.228, 7.598], [7.863, 2.86, 6.685], [2.154, 2.436, 0.819], [0.88, 8.78, 1.195], [2.897, 6.682, 1.597], [3.389, 10.733, 0.556], [6.295, 4.101, 2.589], [6.669, 1.658, 4.136], [3.381, 3.966, 3.181], [8.395, 10.528, 5.101], [4.159, 0.018, 3.458], [10.559, 7.52, 9.724], [10.491, 1.534, 5.992], [10.099, 8.495, 3.503], [0.508, 4.738, 8.929], [3.109, 4.878, 10.119], [1.523, 8.742, 7.993], [7.673, 2.01, 9.725], [6.104, 10.345, 10.242], [2.152, 1.781, 4.715], [5.986, 10.098, 7.221], [3.778, 1.416, 7.364], [10.731, 2.076, 10.491], [1.455, 7.529, 5.177], [7.96, 5.891, 6.182], [1.133, 0.687, 8.374], [10.399, 5.638, 6.335]], "Zn": [[4.269, 4.52, 7.111], [7.568, 7.689, 0.422], [3.899, 7.965, 10.303], [7.862, 6.637, 8.923], [4.029, 8.295, 5.242], [5.49, 8.835, 2.199]]}}, "structure_relaxed_by_dft": {"cubic_cell_side_angstrom": 11.017, "positions_angstrom": {"O": [[1.072, 10.254, 7.741], [4.424, 10.237, 10.387], [7.051, 5.927, 10.55], [5.273, 7.399, 9.16], [5.121, 1.161, 3.998], [10.877, 5.915, 9.803], [9.202, 6.517, 7.137], [8.863, 9.226, 4.249], [0.695, 6.169, 5.63], [4.385, 10.8, 1.837], [4.294, 6.289, 6.772], [7.718, 0.449, 3.978], [0.528, 2.251, 0.882], [2.844, 1.267, 6.056], [2.684, 1.16, 8.543], [4.661, 9.576, 3.958], [0.118, 7.933, 8.247], [7.814, 2.002, 8.076], [6.591, 9.35, 0.388], [4.123, 7.695, 1.373], [2.649, 3.333, 4.508], [9.091, 1.913, 10.492], [9.31, 2.652, 6.028], [0.286, 1.633, 7.356], [2.534, 3.61, 10.847], [9.243, 5.177, 5.243], [2.895, 5.324, 2.491], [4.681, 4.748, 9.741], [2.058, 8.281, 6.472], [7.276, 6.682, 4.864], [2.634, 0.572, 3.673], [7.473, 5.143, 2.793], [10.929, 4.595, 7.419], [0.301, 8.423, 4.506], [6.939, 2.649, 2.882], [9.406, 7.041, 3.106], [2.98, 2.763, 2.16], [0.35, 0.763, 9.784], [4.921, 0.258, 7.227], [6.848, 6.731, 7.281], [0.53, 1.757, 4.785], [2.832, 1.127, 0.203], [2.824, 6.172, 11.015], [7.027, 7.651, 2.338], [7.42, 4.414, 6.835], [6.951, 3.412, 10.006], [7.234, 10.193, 6.208], [2.603, 8.52, 9.074], [5.162, 8.694, 6.788], [6.773, 2.262, 5.603], [2.767, 7.296, 4.259], [4.956, 4.18, 3.542], [1.474, 7.419, 1.845], [2.117, 9.782, 0.916], [0.072, 3.371, 9.626], [9.689, 0.121, 5.801], [6.512, 9.828, 8.726], [5.655, 4.258, 1.093], [6.681, 0.826, 10.273], [8.951, 7.734, 9.968], [0.248, 8.426, 10.785], [10.677, 9.251, 2.168], [2.146, 4.955, 8.765], [4.494, 2.825, 7.507]], "Si": [[7.824, 6.637, 3.322], [6.1, 4.631, 10.596], [5.316, 7.223, 7.596], [7.837, 2.851, 6.672], [2.159, 2.431, 0.821], [0.871, 8.769, 1.188], [2.883, 6.67, 1.605], [3.386, 10.71, 0.549], [6.281, 4.093, 2.578], [6.654, 1.648, 4.118], [3.378, 3.957, 3.186], [8.384, 10.5, 5.095], [4.147, 0.008, 3.449], [10.535, 7.512, 9.694], [10.468, 1.534, 5.987], [10.082, 8.481, 3.488], [0.501, 4.726, 8.904], [3.098, 4.873, 10.094], [1.526, 8.723, 7.963], [7.652, 2.004, 9.706], [6.098, 10.32, 10.227], [2.148, 1.764, 4.712], [5.986, 10.08, 7.221], [3.778, 1.418, 7.358], [10.707, 2.07, 10.484], [1.462, 7.506, 5.152], [7.927, 5.88, 6.166], [1.134, 0.693, 8.365], [10.37, 5.624, 6.31]], "Zn": [[4.245, 4.527, 7.118], [7.552, 7.663, 0.416], [3.891, 7.965, 10.303], [7.851, 6.63, 8.892], [4.033, 8.26, 5.236], [5.493, 8.819, 2.196]]}}, "run_times": ["melt and quench on the learned potential PET-MAD-S 1.6, 6 runs (99 atoms): 3,262 to 10,519 s each on 4 vCPUs (AMD EPYC, Intel Xeon).", "r²SCAN+rVV10 relaxation in VASP, 6 runs (99 atoms): 401 to 2,779 s each on 16 vCPUs (AMD EPYC, Intel Xeon).", "r²SCAN response to a field in VASP, 4 runs (99 atoms): 768 to 1,170 s each on 16 vCPUs (Intel Xeon).", "r²SCAN response to a field in VASP (again, by damped steps, as the Born charges had missed their sum rule), 2 runs (99 atoms): 854 to 1,179 s each on 16 vCPUs (AMD EPYC).", "r²SCAN+rVV10 force constants in VASP, 4 runs (99 atoms): 790 to 1,232 s each on 16 vCPUs (AMD EPYC, Intel Xeon).", "r²SCAN+rVV10 elastic constants in VASP, 6 runs (99 atoms): 1,498 to 4,752 s each on 16 vCPUs (AMD EPYC, Intel Xeon).", "HSE06 levels in VASP, 4 runs (99 atoms): 138 to 166 s each on 16 vCPUs (AMD EPYC, Intel Xeon).", "r²SCAN optical spectrum in VASP, 4 runs (99 atoms): 443 to 949 s each on 16 vCPUs (AMD EPYC, Intel Xeon)."]}